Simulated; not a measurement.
{"formula": "BaCa2Zn", "space_group": "P4mm", "property": "magnetic ground state among collinear orders", "method": {"name": "r²SCAN", "program": "dft", "known_error": "On metals with no moment on V to Ni or in an f shell in our tests, it told rightly whether a magnet has a net moment or is an antiferromagnet in 4 of 7, gave moments to 7 of 18 that have no magnetic order, and made weak magnets' moments several times too large. Its competing phases and elements may have used any of our builds. Put on one zero, their energies agreed within 0.13 meV per atom in nine of ten, but about one magnetic run in fifty ended in another state."}, "notes": ["The moments are spins alone, and a site's is that within a sphere whose radius is about 0.4 of its atom's shortest bond.", "The polarisation is averaged over about 0.1 eV, and is negative since it favours the spin of the negative moments.", "r²SCAN can give a metal moments that are too large, or that the real one lacks, and can choose the wrong order."], "caution": "Some of these results are doubtful; see the notes after them.", "values": {"magnetic_order": "ferrimagnetic", "kind_of_order_is_decided_in_this_method": true, "net_moment_μB_per_formula_unit": 0.01, "magnetisation_T": 0.001, "site_moments_μB": {"Zn": 0.06}, "spin_polarisation_at_fermi_level_percent": -31, "list_of_orders": [{"order": "weak moments", "energy_meV_per_magnetic_atom": 0}, {"order": "no moments", "energy_meV_per_magnetic_atom": 30}]}, "structure": {"cell": {"a": 3.932, "c": 9.848}, "sites": [["Ba", "1a", 0, 0, 0], ["Ca", "1a", 0, 0, 0.3716], ["Ca", "1b", 0.5, 0.5, 0.6539], ["Zn", "1b", 0.5, 0.5, 0.2206]], "relaxed_in": "r²SCAN", "starting_structure": "a calculated one from the Alexandria database"}, "ground_state": {"method": "r²SCAN", "program": "dft", "energy_above_hull_meV_per_atom": 27}, "notes_on_the_results": {"notes": ["By their coarse meshes of k-points, the list's energies can be several meV off.", "The sites' moments are largely cancelled by an opposed spin that is spread over the other atoms and between them.", "This is the lowest state found from five collinear starts. The list's distances and energies, per Zn, are from rougher runs with fewer k-points, on the structure relaxed from parallel spins. With the two compared states relaxed and with the full k-points, the best other state whose large spins aren't parallel, which has no moments, lies 20 meV per Zn higher."]}}